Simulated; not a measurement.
{"formula": "TlAuCl2", "space_group": "R-3m", "property": "Mössbauer parameters", "of": {"nucleus": "197Au"}, "method": {"name": "r²SCAN+rVV10", "program": "dft", "known_error": "Those of linear gold(I) were 11 to 38% too small, and those of square-planar gold(III) up to 1.9 mm/s off, most of all where the measured one is near zero."}, "notes": ["Spin–orbit coupling is left out, which can move the gradients at and beside Tl and Au. In our tests it moved some heavy elements' by next to nothing, and Bi's in Bi₂Se₃ by over half.", "The remaining notes are on the crystal's structure and ground state.", "In our tests on compounds of Rh, Ir, Pd, Pt or Au with oxygen or a halogen, the gap in r²SCAN+rVV10 was typically 30 to 50% narrower than HSE06's, which may itself be too wide.", "With spin–orbit coupling a gap in r²SCAN+rVV10 is usually too narrow, so it needn't be nearer the real one than the gap without."], "caution": "The crystal's structure or ground state is in some doubt; see the notes after the results.", "structure": {"cell": {"a": 4.123, "c": 25.678}, "sites": [["Tl", "3a", 0, 0, 0], ["Au", "3b", 0, 0, 0.5], ["Cl", "6c", 0, 0, 0.4115]], "relaxed_in": "r²SCAN+rVV10", "starting_structure": "a calculated one from the Alexandria database"}, "values": {"sites": {"Au": {"isomer_shift_mm_per_s": null, "quadrupole_splitting_mm_per_s": -3.73, "Vzz_1e21_V_per_m2": -35.1, "asymmetry": 0, "Vzz_axis": "along c (towards a neighbouring Cl)"}}}, "ground_state": {"method": "r²SCAN+rVV10", "program": "dft", "energy_above_hull_meV_per_atom": 168, "magnetic_order": "none"}, "notes_on_the_results": {"notes": ["The parameters are for atoms at rest. Velocities are for the γ ray of 77.3 keV. The splitting has the sign of eQVzz, for the ground level's tabulated quadrupole moment Q of +547 mb (Stone, IAEA, INDC(NDS)-0833, 2021).", "At Au the isomer shift comes out as −0.25 mm/s.", "By Löwdin's projections in the DFT code, Au's d orbitals hold 9.70 electrons, and dxy + dx²−y² − (dxz + dyz)/2 − dz² is +0.27, with z along the axis of Vzz. These counts move charge from anions to cations, so they compare only between sites with like neighbours, and to about 0.03 electron. A positive imbalance makes Vzz more positive, but uneven p orbitals, which aren't counted, often outweigh it.", "The isomer shift is against a source in Pt, from the density at the nucleus by a straight line that is fitted to the measured shifts of 12 sites. It misses those by nearly a fifth of their range, so the shift isn't given as a value.", "The remaining notes are on the crystal's structure and ground state.", "The crystal's relaxation moved far from the starting structure."]}, "run_times": {"this_property": ["r²SCAN+rVV10 single point with electric field gradients (4 atoms, 392 k-points): 12 s on 4 vCPUs (Intel Xeon).", "r²SCAN+rVV10 single point (4 atoms, 392 k-points): 12 s on 4 vCPUs (Intel Xeon).", "Together these used 96 vCPU-seconds."]}}